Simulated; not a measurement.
{"formula": "Cu2ZnGeTeS3", "space_group": "Cm", "property": "surface energy and band edges", "of": {"face": "(2 0 -1)", "terminations": ["Zn, with 2 S at 0.12 Å beneath it as cut", "Cu2TeS, with Ge at 1.83 Å beneath it as cut"]}, "method": {"name": "r²SCAN on a slab, with HSE06 for the band edges that are marked so", "program": "dft", "known_error": "In our tests on ten faces, ionisation energies were on average 0.4 eV off in HSE06 and 0.8 in r²SCAN, and up to 1.1 and 1.7 too low (MgO), and seven faces' affinities 0.3 and 0.4 eV off on average, and up to 0.9 and 1.2; the surface energy is untested."}, "notes": ["The band edges given are the crystal's own.", "The surface stress is rough: in our test on one face of a metal, it went from 0.8 to 1.9 N/m with the mesh and the thickness.", "The cut breaks 4.8 Cu–S (2.29 Å), 2.4 Ge–Te (2.56 Å) and 2.4 Zn–S (2.35 Å) bonds per nm², for the two new faces together.", "The slab's two sides differ, so its energy and stress are their means, and any pair of numbers is in the order of the terminations.", "The slab is bare and stoichiometric. A learned potential (PET-OMat) chose its cut and starting positions, from which r²SCAN relaxed it, with its middle held. A reconstruction may have been missed.", "The values leave out spin–orbit coupling.", "The remaining notes are on the crystal's structure and ground state.", "r²SCAN puts Cu's and Ag's filled d levels too high, so such a compound's gap is typically 0.6 to 1.1 eV too narrow, and can close."], "caution": "Some of these results are doubtful; see the notes after them.", "structure": {"cell": {"a": 7.785, "b": 7.657, "c": 6.694, "beta": 124.89}, "sites": [["Cu", "4b", 0, 0.2198, 0], ["Zn", "2a", 0.4911, 0, 0.457], ["Ge", "2a", 0.9678, 0, 0.4671], ["Te", "2a", 0.3682, 0, 0.7469], ["S", "2a", 0.8589, 0, 0.7168], ["S", "4b", 0.3564, 0.2598, 0.2177]], "relaxed_in": "r²SCAN", "starting_structure": "a calculated one from the Open Quantum Materials Database", "slab": {"atoms": 40, "thickness_A": 19.5, "surface_cell": {"a": 6.69, "b": 6.69, "gamma": 110.2}}}, "values": {"mean_surface_energy_J_per_m2": 0.47, "ionisation_energy_eV": [5.48, 5.35], "electron_affinity_eV": [5.04, 4.92], "ionisation_energy_hse06_eV": [5.94, 5.82], "electron_affinity_hse06_eV": [4.81, 4.69], "work_function_eV": [5.58, 5.45], "mean_tensile_surface_stress_averaged_over_directions_N_per_m": 1.0, "outer_atoms_move_out_from_slab_middle_A": [{"Zn": -0.44}, {"S": 0.02, "Cu": -0.57, "Te": 0.36}]}, "ground_state": {"method": "r²SCAN", "program": "dft", "energy_above_hull_meV_per_atom": 52, "magnetic_order": "none"}, "notes_on_the_results": {"notes": ["The slab has no gap, because its faces have states of their own or charge passes between them. Moments or a larger reconstruction could open a gap and lower the energy.", "HSE06 was run on a mesh that is coarse for a slab with no gap, so its band edges are less sure.", "Another cut of this face gives 0.46 J/m², as the mean of its two sides."]}, "run_times": {"this_property": ["The learned potential PET-OMat, first guess at the structure, which DFT may not use (8 atoms): 10 s on 4 vCPUs (Intel Xeon).", "The learned potential PET-OMat, screening and relaxations of candidate slabs, 4 runs (at most 128 atoms): from 37 s (1 face) to 3.5 min (13 faces) on 16 vCPUs, summing to 5.8 min.", "r²SCAN single point, 23 runs: from 12 s (16 atoms, 105 k-points) to 5.1 min (80 atoms, 54 k-points, cell with vacuum) on 16 vCPUs, summing to 36 min.", "r²SCAN single point, 5 runs: from 21 s (8 atoms, 225 k-points) to 37 s (24 atoms, 9 k-points, cell with vacuum) on 4 vCPUs (Intel Xeon), summing to 2.7 min.", "r²SCAN single point, 3 runs (8 atoms): from 21 s (252 k-points) to 1.7 min (1,377 k-points) on 4 vCPUs, summing to 2.4 min.", "r²SCAN relaxation in a fixed cell, 13 runs (cell with vacuum): from 26 s (24 atoms, 16 k-points, 5 steps) to 4.2 min (80 atoms, 12 k-points, 7 steps) on 16 vCPUs, summing to 14 min.", "HSE06 single point with band energies (8 atoms, 100 k-points, bands at 3 k-points): 35 s on 16 vCPUs (AMD EPYC).", "r²SCAN single point with band energies, 2 runs (8 atoms, bands at 1 k-point): 13 s (100 k-points) and 17 s (128 k-points) on 4 vCPUs (Intel Xeon).", "r²SCAN single point with band energies, 2 runs (cell with vacuum): 49 s (40 atoms, 25 k-points, bands at 20 k-points) and 4.2 min (80 atoms, 15 k-points, bands at 17 k-points) on 16 vCPUs.", "HSE06 single point, 5 runs (cell with vacuum): from 52 s (24 atoms, 9 k-points) to 2.2 min (48 atoms, 6 k-points) on 16 vCPUs, summing to 7.3 min.", "Together these used 19 vCPU-hours.", "These runs were for 6 cuts of its faces together."]}}